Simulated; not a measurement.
{"formula": "K2PdSe10", "space_group": "Pbam", "property": "the band gap in LAK, TASK, mTASK or HLE17, semilocal stand-ins for a hybrid", "method": {"name": "a meta-GGA made for gaps, starting from the crystal as relaxed in r²SCAN+rVV10", "program": "VASP 6.6.1", "settings": {"functional": "HLE17"}, "run_in": "HLE17", "in_general": "Each meta-GGA is self-consistent on the ground state's structure and magnetic order, without spin–orbit coupling. Against measured gaps, our mean signed errors for s–p semiconductors and for insulators over 4.5 eV were: TASK +0.1 and −0.5 eV, mTASK +0.4 and +0.5, LAK −0.2 and −2.4, HLE17 −0.3 and −1.7, and r²SCAN −0.6 and −2.5. All were low for oxides with empty d shells, and TASK averaged −0.7 in oxides and fluorides. VASP gives the levels, and our own scripts find the band edges. Any check in GPAW calls Libxc through a wrapper of our own for LAK and HLE17, and makes some of its PAW files afresh.", "caveats": ["HLE17's authors scaled its exchange and correlation empirically, partly to match semiconductors' measured band gaps, and this crystal may have been among those used."]}, "structure": {"cell": {"a": 8.32, "b": 16.477, "c": 10.994}, "sites": [["K", "4g", 0.2234, 0.1222, 0], ["K", "4h", 0.2428, 0.387, 0.5], ["Pd", "4e", 0, 0, 0.2513], ["Se", "4g", 0.1443, 0.409, 0], ["Se", "4h", 0.1758, 0.1779, 0.5], ["Se", "8i", 0.0337, 0.8535, 0.2315], ["Se", "8i", 0.1539, 0.6516, 0.3318], ["Se", "8i", 0.2011, 0.3238, 0.1673], ["Se", "8i", 0.2085, 0.5167, 0.2701]], "relaxed_in": "r²SCAN+rVV10", "starting_structure": "a measured one from the Crystallography Open Database"}, "values": {"band_gap_in_HLE17_in_eV": 1.07, "excess_of_the_least_direct_gap_over_the_band_gap_in_HLE17_in_eV": 0}, "notes_on_the_results": {"notes": ["Band gap in HLE17, by VASP, on the structure that r²SCAN+rVV10 gave: 1.07 eV, direct, at Γ.", "Band gap in r²SCAN+rVV10 itself, by our DFT code in the ground state: 1.00 eV, direct, at Γ."]}, "run_times": {"this_calculation": ["VASP, HLE17 ground state and band-edge search (52 atoms, 8 k-points): 39 min on 60 vCPUs (Intel Xeon)."]}}